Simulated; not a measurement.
{"formula": "MgPdAu4", "space_group": "C2/m", "property": "band gap", "method": {"name": "HSE06, without phonons or spin–orbit coupling", "program": "dft", "known_error": "In our tests HSE06 closed several narrow gaps, of up to 0.3 eV, and an optical one of 0.75 eV. A zero can also be false where the real crystal has a lower symmetry."}, "values": {"band_gap_eV": 0.0, "band_gap_with_spin_orbit_eV": null}, "structure": {"cell": {"a": 4.982, "b": 8.723, "c": 4.95, "beta": 109.61}, "sites": [["Mg", "2a", 0, 0, 0], ["Pd", "2d", 0, 0.5, 0.5], ["Au", "4g", 0, 0.3359, 0], ["Au", "4h", 0, 0.1641, 0.5]], "relaxed_in": "r²SCAN", "starting_structure": "a calculated one from the Alexandria database"}, "ground_state": {"method": "r²SCAN", "program": "dft", "energy_above_hull_meV_per_atom": 28, "band_gap_eV": 0.0, "band_gap_with_spin_orbit_eV": 0.0, "magnetic_order": "none"}, "notes_on_the_results": {"notes": ["HSE06 with spin–orbit coupling wasn't run, since so plain a metal would have no gap with it either."]}, "run_times": {"this_property": ["HSE06 single point with band energies (6 atoms, 180 k-points, bands at 9 k-points): 23 s on 16 vCPUs (AMD EPYC)."]}}